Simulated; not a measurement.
{"formula": "BaSrBe2Cl8", "space_group": "R-3", "property": "refractive index and optical absorption", "method": {"name": "r²SCAN+rVV10 by independent particles, moved to HSE06's gap, without excitons, local fields, phonons or spin–orbit coupling", "program": "dft", "known_error": "In our tests on 54 crystals with direct gaps over 1.2 eV, it missed the refractive index measured below the gap by 3% on average, while Abbe numbers were about a quarter too high, and absorption near the edge was often only half the measured."}, "notes": ["The onsets rest on HSE06's gap, which is too narrow in such halides, and leave out excitons, which lower a real edge and so take back part of that error. In our tests on five, that gap lay from 1.5 eV under the measured edge of absorption to 0.3 above it.", "Coordinates of k are in the reciprocal axes of the conventional cell.", "The remaining notes are on the crystal's structure and ground state.", "The gap of a halide in r²SCAN+rVV10 is typically 25 to 35% too narrow, by our tests."], "structure": {"cell": {"a": 6.164, "c": 26.467}, "sites": [["Ba", "3a", 0, 0, 0], ["Sr", "3b", 0, 0, 0.5], ["Be", "6c", 0, 0, 0.257], ["Cl", "6c", 0, 0, 0.3325], ["Cl", "18f", 0.0041, 0.3807, 0.4347]], "relaxed_in": "r²SCAN+rVV10", "starting_structure": "a calculated one from the Alexandria database"}, "values": {"refractive_index_at_long_wavelengths": 1.73, "electronic_permittivity": 3.0, "refractive_index_at_589_nm": 1.75, "birefringence_at_long_wavelengths": 0.001, "birefringence_at_589_nm": 0.001, "abbe_number": 50, "onset_of_direct_absorption_at_1_per_μm_eV": 7.14, "onset_above_band_gap_eV": 0.19, "onset_of_direct_absorption_at_10_per_μm_eV": 7.46, "direct_absorption_at_589_nm_per_μm": 0, "efficiency_of_an_ideal_solar_cell_0.5_μm_thick_by_direct_absorption_percent": 0.0}, "ground_state": {"method": "r²SCAN+rVV10", "program": "dft", "energy_above_hull_meV_per_atom": 23, "magnetic_order": "none"}, "notes_on_the_results": {"notes": ["Every transition is moved up by 0.87 eV, which makes the least direct gap 7.06 eV, as in HSE06. The band gap in HSE06 is 6.95 eV, and without phonons nothing is absorbed between the two.", "The transition across r²SCAN+rVV10's least direct gap, at the zone-boundary point k = (0, 0.5, 1), is forbidden or nearly so: its Kane energy 2|p|²/m is under 0.01 eV. The first transition at that point whose mean Kane energy is 1 eV or more lies 0.42 eV higher.", "Some polarisation reaches 1 per μm at 7.12 eV, and at 7.32 eV all of them do, a spread of 0.20 eV. By axis, it is first reached at 7.12 eV across c and 7.32 eV along c.", "Up to 14 eV, the mean ε₂, smoothed by 0.1 eV, has a peak of 4.8 at 10.9 eV."]}, "run_times": {"this_property": ["HSE06 single point with band energies (12 atoms, 25 k-points, bands at 4 k-points): 13 s on 16 vCPUs (Intel Xeon).", "r²SCAN+rVV10 single point with independent-particle optics (12 atoms, 81 k-points, 108 bands, k·p interpolation between the k-points): 84 s on 4 vCPUs (Intel Xeon).", "r²SCAN+rVV10 single point with independent-particle optics (12 atoms, 81 k-points, 1 k-point for the optics, 45 empty bands): 42 s on 4 vCPUs (Intel Xeon).", "Together these used 12 vCPU-minutes."]}}